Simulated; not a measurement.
{"formula": "Li4Ce3YSe8", "space_group": "R-3m", "property": "band gap", "method": {"name": "HSE06, without phonons or spin–orbit coupling", "program": "dft", "known_error": "We have no test on such magnets, and in our tests on 44 magnetic insulators of 3d metals HSE06 missed the measured gap by 0.7 eV on average."}, "notes": ["Whether the gap is direct is left open, since the calculated cell is nearly 4 copies of a smaller one, whose bands it folds together.", "The remaining notes are on the crystal's structure and ground state.", "r²SCAN leaves the 4f electron of trivalent Ce at the Fermi level, which can make an insulator a metal. A partly filled 4f shell has several states in r²SCAN, and a calculation can end in one that is up to 0.1 eV per atom above the lowest.", "r²SCAN can choose the wrong magnetic order, or give one to a crystal that really has none."], "caution": "The crystal's structure or ground state is in some doubt; see the notes after the results.", "structure": {"cell": {"a": 8.409, "c": 19.528}, "sites": [["Li", "3a", 0, 0, 0], ["Li", "9e", 0.5, 0, 0], ["Ce", "9d", 0.5, 0, 0.5], ["Y", "3b", 0, 0, 0.5], ["Se", "6c", 0, 0, 0.2531], ["Se", "18h", 0.1623, 0.8377, 0.5851]], "relaxed_in": "r²SCAN", "starting_structure": "a calculated one from the Alexandria database"}, "values": {"band_gap_eV": 2.37, "gap_type": null, "least_direct_gap_eV": null}, "ground_state": {"method": "r²SCAN", "program": "dft", "energy_above_hull_meV_per_atom": 7, "band_gap_eV": 0.7, "magnetic_order": "ferromagnetic", "kind_of_order_is_decided_in_this_method": false}, "notes_on_the_results": {"notes": ["The remaining notes are on the crystal's structure and ground state.", "The magnetic order is undecided, since the lowest states are too close to rank with confidence.", "The gap depends on the order: in r²SCAN and on the same k-points, another state, with opposed spins and no net moment, has a gap that is 0.07 eV wider."]}, "run_times": {"this_property": ["HSE06 single point with band energies (16 atoms, 3×3×3 k-mesh, bands at 4 k-points, spin-polarised): 7.4 min on 16 vCPUs (Intel Xeon)."]}}